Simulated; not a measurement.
{"formula": "Ca3Al2Si3O12", "space_group": "Ia-3d", "property": "point defect", "of": {"defect": "B on Si's site"}, "method": {"name": "r²SCAN supercell at one k-point, searched from several starting structures in PBEsol, corrected for its size, and set against HSE06's band edges", "program": "VASP 6.6.1, with our DFT code for the band edges and the permittivity, and pydefect 0.10.1 for the correction", "known_error": "Twenty-four acceptors' levels were 0.26 eV from measured ones on average, and mostly too deep; formation energies were 0.5 eV off for Schottky and Frenkel pairs, nearly all in halides, and a like calculation of neutral oxygen vacancies was 0.8 eV off."}, "notes": ["Each charge's spin was chosen at a k-point that splits degenerate levels, and in PBEsol unless another came close there, so a higher one may be the true one. This B has no valence electron left to give once the defect's charge is −1, so at +1 the further holes are on the host's atoms. Only the nearest neighbours are listed, so longer bonds may be left out. HSE06 often makes so wide a gap too narrow, by a few tenths of an eV or, in the widest, by over 2 eV, so levels may lie further from one edge or both than is given, and one just inside the true gap may be missed. The edges' error also passes into the formation energies of charged states, and of those with a shallow or localised carrier.", "The remaining notes are on the crystal's structure and ground state.", "The gap in r²SCAN is typically 20 to 30% too narrow, by our tests."], "caution": "Some of these results are doubtful; see the notes after them.", "structure": {"cell": {"a": 11.846}, "sites": [["Ca", "24c", 0.125, 0, 0.25], ["Al", "16a", 0, 0, 0], ["Si", "24d", 0.375, 0, 0.25], ["O", "96h", 0.0383, 0.0451, 0.6512]], "relaxed_in": "r²SCAN", "starting_structure": "a measured one from the Crystallography Open Database"}, "values": {"host_band_gap_eV": 7.07, "stable_charges": [1, 0, -1], "further_charges_may_be_stable": true, "transition_levels": [{"charges": "+1/0", "above_valence_band_eV": 1.21, "below_conduction_band_eV": 5.86}, {"charges": "0/-1", "above_valence_band_eV": 1.88, "below_conduction_band_eV": 5.18}], "formation_energy_with_fermi_level_at_valence_band_top_eV": {"+1": 1.37, "0": 2.58, "-1": 4.46}, "formation_energy_with_fermi_level_in_mid_gap_eV": 0.93, "growth_for_these_energies": {"favours_the_defect": "most", "chemical_potentials_from_elements_at_0_K_eV": {"B": -5.09, "Si": -7.32}, "in_equilibrium_with": ["O₂ gas at 1000 K and 1 bar", "solid Al₂O₃ from the Materials Project", "solid Ca₂B₂O₅ from the Materials Project"]}, "unpaired_electrons": {"+1": null, "0": 1, "-1": 0}, "capture_of_a_carrier": {"charge_before": 0, "captures": "electron", "zero_phonon_line_eV": 5.18, "relaxation_energy_eV": 1.52, "mean_phonon_energy_meV": 79, "huang_rhys_factor": 19.3, "classical_barrier_to_nonradiative_capture_eV": 2.21, "emission_peak_if_radiative_eV": 3.67, "emission_width_at_300_K_eV": 0.85}}, "ground_state": {"method": "r²SCAN", "program": "our DFT code", "energy_above_hull_meV_per_atom": 0, "magnetic_order": "none"}, "notes_on_the_results": {"notes": ["Charges from +3 to −1 were calculated, in a supercell of 80 atoms whose images lie 10.3 Å apart. There, at one mean-value k-point, away from Γ, VASP relaxed 19 defect structures with PBEsol, and then, with r²SCAN, the best at each charge that the defect held. A relaxation stops, often at its first step in the second functional, once it is predicted to gain under 4 meV more in the first or 8 meV in the second, and that gain is counted. One that runs out of steps may have up to 50 meV left. The size correction (after Kumagai and Oba) uses a static permittivity of 8.6.", "Aligned by the mean electrostatic potential, HSE06's valence-band top lies 0.86 eV below r²SCAN's, and its conduction-band bottom 0.33 eV above r²SCAN's, whose gap is 5.87 eV with the supercell's settings. Unless it is said below, a deep level stays put while those edges move, so its depth changes by that edge's shift.", "At a charge of −1, it has 4 O at 1.54 Å, where Si had 4 O at 1.65 Å. At a charge of 0, with one unpaired electron and 87% of the atoms' spin on two O, it has 4 O at 1.48 to 1.54 Å, where Si had 4 O at 1.65 Å. At a charge of +1, it has 4 O at 1.41 to 1.52 Å, where Si had 4 O at 1.65 Å, and lies 0.5 Å off the site, and two O have formed a bond of 1.55 Å. At a charge of +2, with one unpaired electron and 53% of the atoms' spin on two O, it has 4 O at 1.38 to 1.55 Å, where Si had 4 O at 1.65 Å, and lies 0.5 Å off the site, and two O have formed a bond of 1.45 Å.", "At a charge of 0 the defect can capture an electron from the conduction-band bottom, which frees 5.18 eV. The atoms then move, by 1.7 amu^½ Å in mass-weighted distance, and give 1.52 eV to phonons, so the emission peaks at 3.67 eV. Of that relaxation, 0.48 eV is the correction for the cell's size, mostly for the ions' polarisation beyond it. The motion and its forces are only those within the cell. By the forces that set off that motion, the phonons' mean energy is 79 meV, and so the Huang–Rhys factor is 19. That makes the band 0.81 eV wide at half its height in the cold, and 0.85 eV at 300 K. The two states' parabolas cross 2.2 eV up, which is the classical barrier to capture without light. Any error in HSE06's gap passes into these energies. Stiff modes rule the phonons' mean energy, so the Huang–Rhys factor is a lower bound. In our tests in GaN, this method's emission peaks were 0.15 to 0.9 eV too low.", "The spin isn't settled, since with two unpaired electrons the charge of +1 lies only about 0.04 eV higher than with none.", "At a charge of +2 the last hole lies on the host, is repelled by the defect, and is bound by less than the valence-band top moves from r²SCAN to HSE06, so that charge isn't counted. Whether a charge more positive than +1 is stable isn't known, since that turns on an energy that this method can't give.", "These numbers aren't settled, and are only for information. With the Fermi level at the valence-band top, the formation energy came out at 2.67 eV at a charge of +3 and 0.91 eV at +2. Counted from the valence-band top, the runs put the level (+2/+1) at 0.46 eV.", "O₂ is taken as no richer than at 1000 K and 1 bar, and all else is at 0 K. With the Fermi level less than 2.61 eV below the conduction-band bottom its energy is below zero, so it would form until it had pushed the Fermi level back."]}, "run_times": {"this_property": ["Our DFT code, r²SCAN single point (80 atoms, 3×3×3 k-mesh): 8 s on 16 vCPUs (AMD EPYC).", "Our DFT code, HSE06 single point (80 atoms, 2×2×2 k-mesh): 2.9 min on 16 vCPUs (AMD EPYC).", "Our DFT code, r²SCAN single point with band energies (80 atoms, 3×3×3 k-mesh, bands at 4 k-points): 12 s on 16 vCPUs (AMD EPYC).", "Our DFT code, r²SCAN DFPT Γ-point phonons, permittivity and Born charges with their ground state (80 atoms, 3×3×3 k-mesh, further k-points of its own for the field's response): 9.0 min on 16 vCPUs (Intel Xeon).", "pydefect, finite-size charge corrections, 24 runs: 2 to 3 s each on 4 vCPUs, summing to 55 s.", "Its runs, timed or not, include those on the perfect crystal, and any on an element, but not those behind its hull of competing phases."]}}